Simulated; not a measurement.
{"formula": "KHgBe2F8", "space_group": "C2/m", "property": "effective masses", "method": {"name": "r²SCAN without spin–orbit coupling or phonons, as the bare bands' conductivity masses, averaged over each edge's carriers at 300 K", "program": "The DFT code and BoltzTraP2 26.3.1"}, "notes": ["A carrier's mass is the harmonic mean over directions.", "The distance to the next band is the least at one k-point, among the states within 0.1 eV of the edge.", "The masses are averaged over magnetic domains.", "The moments are held in their order, which a real crystal may have lost at 300 K. Another order, even of nearly the same energy, can halve or double a heavy mass.", "Values are capped at 50 mₑ. A heavier mass is only rough, and the interpolation's noise can make it far too light.", "The remaining notes are on the crystal's structure and ground state.", "r²SCAN can choose the wrong magnetic order, or give one to a crystal that really has none."], "caution": "Some of these results are doubtful; see the notes after them.", "structure": {"cell": {"a": 7.833, "b": 5.471, "c": 8.089, "beta": 96.8}, "sites": [["K", "2a", 0, 0, 0], ["Hg", "2c", 0, 0, 0.5], ["Be", "4i", 0.3909, 0, 0.7284], ["F", "4i", 0.265, 0, 0.5508], ["F", "4i", 0.3073, 0, 0.8826], ["F", "8j", 0.0004, 0.2657, 0.2877]], "relaxed_in": "r²SCAN", "starting_structure": "a calculated one from the Alexandria database"}, "values": {"electron_mass_mₑ": 17, "electron_masses_by_direction_mₑ": {"along a": 9.4, "along b": 16, "normal to the ab plane": "over 50"}, "electron_density_of_states_mass_mₑ": 13, "effective_density_of_conduction_states_at_300_K_per_cm3": 1.2e+21, "distance_to_the_next_conduction_band_of_its_spin_eV": 4.56, "hole_mass_mₑ": 11, "hole_masses_by_direction_mₑ": {"at 10° from [10−1]": 7.3, "along b": 7.9, "at 12° from [101]": "over 50"}, "hole_density_of_states_mass_mₑ": 11, "effective_density_of_valence_states_at_300_K_per_cm3": 9.1e+20, "distance_to_the_next_valence_band_of_its_spin_eV": 0.13}, "ground_state": {"method": "r²SCAN", "program": "dft", "energy_above_hull_meV_per_atom": 78, "magnetic_order": "antiferromagnetic"}, "notes_on_the_results": {"notes": ["Electrons: 9.37 mₑ along a, 15.6 along b and 360 normal to the ab plane, with a harmonic mean of 17.3. Their density-of-states mass, with all bands and valleys, is 13.1 mₑ. At the edge's own wavevector, the next band of its spin lies 4.95 eV higher. Among the states within 0.1 eV of the edge, that vertical distance falls to about 4.56 eV.", "Holes: 7.31 mₑ at 10° from [10−1], 7.89 along b and 56 at 12° from [101], with a harmonic mean of 10.7. Their density-of-states mass, with all bands and valleys, is 11.0 mₑ. At the edge's own wavevector, the next band of its spin lies 0.23 eV lower. Among the states within 0.1 eV of the edge, that vertical distance falls to about 0.13 eV.", "The gap of these bands, 0.23 eV, is well under HSE06's, 1.12, so their edges may be other states than the real ones, or have other shapes.", "The magnetic cell is twice as large as the crystal's primitive cell. That folds the bands, so the next band can be the same one, brought from another wavevector.", "The remaining notes are on the crystal's structure and ground state.", "In r²SCAN, a gap as narrow as this crystal's is often half the real one, or less."], "on_the_method": {"known_error": "We have no test on magnets or on bands as narrow as its electrons' and holes', whose masses depend strongly on the functional, and whose real carriers often hop as small polarons."}}, "run_times": {"this_property": ["r²SCAN single point with band energies, 4 runs (24 atoms, 288 k-points, spin-polarised): from 65 s (bands at 320 k-points) to 4.1 min (bands at 266 k-points) on 16 vCPUs (Intel Xeon), summing to 8.9 min.", "BoltzTraP2, band interpolation and Boltzmann transport (24 atoms, 18 bands, 327 irreducible k-points): 6 s on 4 vCPUs (Intel Xeon).", "Together these used 2.4 vCPU-hours."]}}